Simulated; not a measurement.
{"formula": "Ca2NbMoO6", "space_group": "C2/m", "property": "electric field gradients and quadrupole couplings", "method": {"name": "r²SCAN+U (U = 2.7 eV on Mo)", "program": "dft", "known_error": "In our tests on 74 crystals, none a known magnet or with a U, 83 quadrupole couplings lay typically 10% from the measured ones, but small ones can be far off, and in four salts with nearly degenerate d orbitals Fe's Mössbauer splittings were mostly 1.6 to 3 times too large."}, "notes": ["The gradients are for atoms at rest. Vzz is the tensor's principal value of largest size. A coupling is the size of eQVzz/h, for the isotope's tabulated quadrupole moment Q (Stone, IAEA, INDC(NDS)-0833, 2021). A site's number counts its element's sites in the structure's order.", "The gradients are those of the magnetic state, whose order, uneven filling of the orbitals or slight distortion can give a site a gradient or an asymmetry that the structure's symmetry forbids. Where it makes a site's atoms differ, the largest is given. An NQR line leaves out the hyperfine field of that order, which would split it.", "The remaining notes are on the crystal's structure and ground state.", "A non-collinear magnetic order, of which none was calculated, may be lower.", "The gap in r²SCAN+U may be too narrow, but a U on Mo or W can also open a gap in a crystal that is really a metal.", "r²SCAN+U can choose the wrong magnetic order, or give one to a crystal that really has none."], "values": {"sites": {"Ca": {"Vzz_1e21_V_per_m2": -2.8, "asymmetry": 0.5, "isotope": "43Ca", "quadrupole_coupling_size_MHz": 2.76, "highest_NQR_line_MHz": 0.576}, "Nb": {"Vzz_1e21_V_per_m2": -1.4, "asymmetry": 0.29, "Vzz_axis": "at 48° to its shortest bond (to O)", "isotope": "93Nb", "quadrupole_coupling_size_MHz": 10.8, "highest_NQR_line_MHz": 1.79}, "Mo": {"Vzz_1e21_V_per_m2": -2.04, "asymmetry": 0.51, "isotope": "95Mo", "quadrupole_coupling_size_MHz": 1.08, "highest_NQR_line_MHz": 0.311}, "O1": {"Vzz_1e21_V_per_m2": 2.79, "asymmetry": 0.67, "isotope": "17O", "quadrupole_coupling_size_MHz": 1.73, "highest_NQR_line_MHz": 0.482}, "O2": {"Vzz_1e21_V_per_m2": 2.48, "asymmetry": 0.64, "isotope": "17O", "quadrupole_coupling_size_MHz": 1.54, "highest_NQR_line_MHz": 0.432}}}, "structure": {"cell": {"a": 9.619, "b": 5.617, "c": 5.599, "beta": 125.11}, "sites": [["Ca", "4i", 0.2505, 0, 0.772], ["Nb", "2a", 0, 0, 0], ["Mo", "2d", 0, 0.5, 0.5], ["O", "4i", 0.2403, 0, 0.3474], ["O", "8j", 0.0598, 0.2451, 0.8186]], "relaxed_in": "r²SCAN+U (U = 2.7 eV on Mo)", "starting_structure": "a calculated one from the Alexandria database"}, "ground_state": {"method": "r²SCAN+U", "program": "dft", "energy_above_hull_meV_per_atom": 0, "magnetic_order": "antiferromagnetic"}, "notes_on_the_results": {"notes": ["By Löwdin's projections, Nb's d orbitals hold 3.11 electrons, and dxy + dx²−y² − (dxz + dyz)/2 − dz² is +0.01, with z along the axis of Vzz. These counts move charge from anions to cations, so they compare only between sites with like neighbours, and to about 0.03 electron. A positive imbalance makes Vzz more positive, but uneven p orbitals, which aren't counted, often outweigh it."]}, "run_times": {"this_property": ["r²SCAN+U single point with electric field gradients (20 atoms, 150 k-points, spin-polarised): 34 s on 16 vCPUs (AMD EPYC).", "r²SCAN+U single point (20 atoms, 150 k-points, spin-polarised): 48 s on 16 vCPUs (AMD EPYC).", "Together these used 22 vCPU-minutes."]}}